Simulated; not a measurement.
{"formula": "Ba3Au4Ga4", "space_group": "Immm", "property": "surface energy and work function", "of": {"face": "(0 1 0)", "termination": "Ba3Au4Ga4, with Ba3Au4Ga4 at 2.31 Å beneath it as cut"}, "method": {"name": "r²SCAN on a slab", "program": "dft", "known_error": "In our r²SCAN tests, work functions were 0.2 eV too low on average and up to 0.7 (37 faces of 16 crystals), and five elements' mean surface energies within 21% of measurement; compounds' are untested."}, "notes": ["The surface stress is rough: in our test on one face of a metal, it went from 0.8 to 1.9 N/m with the mesh and the thickness.", "The cut breaks 13.0 Ba–Au (3.51 to 3.57 Å), 9.8 Ba–Ga (3.52 Å), 6.5 Au–Ga (2.63 to 2.68 Å) and 3.3 Ga–Ga (3.26 Å) bonds per nm², for the two new faces together.", "The slab is bare and stoichiometric. A learned potential (PET-OMat) chose its cut and starting positions, from which r²SCAN relaxed it. A reconstruction may have been missed, and no other thickness was tried.", "The values leave out spin–orbit coupling."], "structure": {"cell": {"a": 4.597, "b": 4.628, "c": 26.705}, "sites": [["Ba", "2a", 0, 0, 0], ["Ba", "4j", 0.5, 0, 0.3496], ["Au", "4i", 0, 0, 0.4455], ["Au", "4j", 0.5, 0, 0.1991], ["Ga", "4i", 0, 0, 0.2499], ["Ga", "4j", 0.5, 0, 0.1012]], "relaxed_in": "r²SCAN", "starting_structure": "a calculated one from the Alexandria database", "slab": {"atoms": 55, "thickness_A": 11.6, "surface_cell": {"a": 4.6, "b": 26.7, "gamma": 90.0}}}, "values": {"surface_energy_J_per_m2": 0.73, "work_function_eV": 3.19, "tensile_surface_stress_averaged_over_directions_N_per_m": 0.5, "outer_atoms_move_out_from_slab_middle_A": {"Ba": 0.02, "Ga": 0.02, "Au": {"least": -0.26, "greatest": -0.14}}}, "ground_state": {"method": "r²SCAN", "program": "dft", "energy_above_hull_meV_per_atom": 39, "magnetic_order": "none"}, "run_times": {"this_property": ["The learned potential PET-OMat, first guess at the structure, which DFT may not use (11 atoms): 9 s on 4 vCPUs (Intel Xeon).", "The learned potential PET-OMat, screening and relaxations of candidate slabs, 3 runs (at most 112 atoms): from 48 s (1 face) to 5.3 min (15 faces) on 16 vCPUs, summing to 7.5 min.", "r²SCAN relaxation in a fixed cell (44 atoms, 18 k-points, cell with vacuum, 5 steps): 7 s on one H100 GPU.", "r²SCAN relaxation in a fixed cell, 2 runs (55 atoms, 16 k-points, cell with vacuum, 4 steps): 63 s to 1.9 min each on 16 vCPUs.", "r²SCAN single point, 5 runs: from 53 s (55 atoms, 36 k-points, cell with vacuum) to 2.3 min (44 atoms, 36 k-points, cell with vacuum) on 16 vCPUs, summing to 7.7 min.", "r²SCAN single point (11 atoms, 828 k-points): 2.8 min on 4 vCPUs (AMD EPYC 9R45).", "Together these used 5.0 vCPU-hours and 7 s of an H100.", "These runs were for 3 cuts of its faces together."]}}